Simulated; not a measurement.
{"formula": "C30H40N2O2S4", "space_group": "P-1", "property": "Bader charges", "method": {"name": "r²SCAN+rVV10, with Bader's analysis of the density", "program": "our DFT code", "known_error": "In our tests on over 100 crystals, our DFT code's and VASP's mean charges of an element differed by 0.01 e in the median, and by about 0.3 e at most, in perchlorates, where our DFT code's match a calculation with all the electrons."}, "notes": ["Sites are numbered by element in the order of the structure's list, and are given only where an element's atoms differ by 0.05 e or more.", "A Bader charge is not an oxidation state: in a salt it's usually smaller, and in an alloy it also counts how the atoms share the space.", "Our own script averages the atoms' charges, and gives any maximum of the density on a bond between two like atoms of a non-metal or metalloid to those atoms."], "caution": "The crystal's structure or ground state is in some doubt; see the notes after the results.", "values": {"mean_charges_e": {"C": 0.1, "H": 0.03, "O": -1.24, "N": -1.25, "S": 0.23}, "charges_of_unlike_sites_e": {"C1": 0.46, "C2": -0.04, "C3": -0.19, "C4": -0.09, "C5": -0.01, "C6": 1.36, "C7": 0.02, "C8": 0.35, "C9": -0.43, "C10": -0.02, "C11": 0.02, "C12": -0.02, "C13": 0.01, "C14": 0.02, "C15": 0.04, "H1": 0.06, "H2": 0.03, "H3": 0.04, "H4": -0.01, "H5": -0.03, "H6": -0.02, "H7": 0.03, "H8": 0.04, "H9": 0.03, "H10": -0.01, "H11": 0.02, "H12": 0.01, "H13": 0.14, "H14": 0.01, "H15": -0.01, "H16": 0.09, "H17": -0.01, "H18": 0.14, "H19": 0.01, "H20": 0.0, "S1": 0.28, "S2": 0.19}, "mean_basin_volumes_Å3": {"C": 9.1, "H": 6.7, "O": 17.8, "N": 10.8, "S": 24.3}}, "structure": {"cell": {"a": 8.407, "b": 9.061, "c": 10.213, "alpha": 87.89, "beta": 108.64, "gamma": 108.88}, "sites": [["C", "2i", 0.0232, 0.1842, 0.0694], ["C", "2i", 0.067, 0.0737, 0.0079], ["C", "2i", 0.125, 0.3447, 0.1052], ["C", "2i", 0.1265, 0.8015, 0.3148], ["C", "2i", 0.1509, 0.9627, 0.3717], ["C", "2i", 0.1984, 0.0555, 0.9548], ["C", "2i", 0.2494, 0.8566, 0.7189], ["C", "2i", 0.2528, 0.8313, 0.8679], ["C", "2i", 0.2602, 0.6275, 0.1881], ["C", "2i", 0.2778, 0.422, 0.0714], ["C", "2i", 0.2798, 0.5972, 0.6615], ["C", "2i", 0.2833, 0.341, 0.5743], ["C", "2i", 0.3529, 0.5803, 0.1168], ["C", "2i", 0.3621, 0.7753, 0.6784], ["C", "2i", 0.3669, 0.5183, 0.5893], ["H", "2i", 0.0059, 0.7593, 0.225], ["H", "2i", 0.0363, 0.9579, 0.4023], ["H", "2i", 0.1197, 0.7165, 0.3935], ["H", "2i", 0.1119, 0.812, 0.6487], ["H", "2i", 0.1375, 0.5651, 0.6015], ["H", "2i", 0.1424, 0.3066, 0.5119], ["H", "2i", 0.1617, 0.0476, 0.2937], ["H", "2i", 0.2192, 0.708, 0.8876], ["H", "2i", 0.2701, 0.0043, 0.4624], ["H", "2i", 0.2861, 0.5496, 0.7627], ["H", "2i", 0.298, 0.9825, 0.7089], ["H", "2i", 0.2921, 0.293, 0.6753], ["H", "2i", 0.3301, 0.3608, 0.015], ["H", "2i", 0.3481, 0.2857, 0.5235], ["H", "2i", 0.3565, 0.563, 0.4868], ["H", "2i", 0.3875, 0.8886, 0.938], ["H", "2i", 0.3819, 0.8174, 0.5809], ["H", "2i", 0.4696, 0.6604, 0.0986], ["H", "2i", 0.4952, 0.8089, 0.7562], ["H", "2i", 0.5093, 0.5516, 0.647], ["O", "2i", 0.3383, 0.1461, 0.9441], ["N", "2i", 0.1359, 0.8948, 0.9086], ["S", "2i", 0.0797, 0.4744, 0.1982], ["S", "2i", 0.3158, 0.8146, 0.2598]], "relaxed_in": "r²SCAN+rVV10", "starting_structure": "a measured one from the Crystallography Open Database"}, "ground_state": {"method": "r²SCAN+rVV10", "program": "our DFT code", "energy_above_hull_meV_per_atom": 129, "magnetic_order": "none"}, "notes_on_the_results": {"notes": ["The remaining notes are on the crystal's structure and ground state.", "Its volume ends 7% smaller than in the measured structure from which it began. The calculation leaves out thermal and zero-point expansion.", "In our tests on crystals of molecules, so narrow a gap in r²SCAN+rVV10 was typically 25 to 40% narrower than HSE06's, which may itself be too narrow."]}, "run_times": {"this_property": ["Our DFT code, r²SCAN+rVV10 single point with Bader charges (78 atoms, 75 k-points): 48 s on 16 vCPUs (AMD EPYC)."]}}